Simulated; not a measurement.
{"title": "The residual resistivity of NiAl (CsCl type) with Rh on sites of Ni, 11.8 for each 100 of all its sites, which is 24% of its Ni sites", "composition, at.%": {"Ni": 38.2, "Al": 50.0, "Rh": 11.8}, "the perfect crystal": "NiAl (CsCl type), Pm-3m (221)", "series": ["The residual resistivity of NiAl (CsCl type) with Rh on sites of Ni", "The residual resistivity of NiAl (CsCl type) with defects, about 12 for each 100 of all the crystal's sites", "The residual resistivity of aluminides with Rh on sites of the other element, about 12 for each 100 of all the crystal's sites"], "method": "The Kubo–Greenwood formula, summed by our own script on the levels and velocities of plane-wave PAW DFT in VASP 6.6.1, in r²SCAN, PBEsol and LDA, all on structures that PBEsol relaxed at 400 eV on 2×2×2 k-points. Each method has one self-consistent run on each cell, on 8 other inequivalent k-points, at 400 eV, with a Gaussian smearing of 0.1 eV and the PBE PAW datasets Al, Ni and Rh. These cells have no spin, since PBEsol, begun with parallel moments, had kept none over 0.15 μB by the end of its relaxation, though its iterations can lose weak ones. A periodic cell conducts perfectly by itself, so each one's conductivity, as a mean over directions, was summed with an added scattering rate η of 0.1 to 0.5 eV (a Lorentzian's half width), and fitted to 1/(ρ + aη) + cη. The result is the cells' mean ρ, and the extrapolation is our own. The atoms are at rest, so it leaves out phonons, as well as grain boundaries, surfaces, spin–orbit coupling and localisation beyond the cell.", "structures found by": "Three supercells of different shapes each had 106 Ni and 106 Al sites. In each, 25 random Ni atoms were replaced by Rh. Each cell was shaken and relaxed on the learned potential PET-MAD, and PBEsol then relaxed its atoms and its cell. The disorder is frozen in, and wasn't annealed. We didn't calculate whether the crystal would hold so much, or would hold it in this form, so a real film may instead have other defects, clusters or a second phase.", "our tests": "We compared about 680 of our results with about 3 defects for each 100 sites, in PBEsol, with the dilute limit by another method and program, which they needn't match exactly. In hosts with ample carriers, about 530 defects with no spin gave a median of 0.99 times that limit, with four fifths between 0.78 and 1.22 times, and all between 0.3 and 2.5. Another 70 weak scatterers, whose limit is under 5 µΩ·cm, gave 0.8 to 2.3 times, and 34 that were run with spin 0.2 to 1.9. In semimetals and other hosts with few carriers, 46 gave 0.1 to 3.3 times. That leaves out the cases that we call unresolved and ten whose guests lay in another place, and no larger amount was compared. The functionals share these errors, so their spread is no bound on them.", "lab check": "This method narrowly passed its lab check on crystals. r²SCAN (or PBEsol, for three with moments) was off by a factor of 1.32 on average, where our limit for passing is 1.35, against the measured residual resistivities of 21 crystals with 2 to 26% of vacancies or solutes. It gave 0.6 to 1.3 times the measured value, but 3.5 times for one nitride whose perfect crystal is unstable. It put in the right order all ten pairs that differ only in amount, and whose measured values differ by over 20%. None had interstitials or exchanged atoms, and none was of NiAl, TiN, Ru, Mo, Rh or Ir.", "results": {"r²SCAN": {"the residual resistivity, in µΩ·cm": 22.1, "the same from each cell alone, µΩ·cm": [21.7, 22.3, 22.2], "the same from η of 0.2 to 0.6 eV, µΩ·cm": 23.4, "the same for the perfect crystal, which should give zero, µΩ·cm": 0.3, "states at the Fermi level, per eV and atom": 0.45, "the perfect crystal's states there": 0.38}, "PBEsol": {"the residual resistivity, in µΩ·cm": 21.7, "the same from each cell alone, µΩ·cm": [21.6, 21.7, 21.9], "the same from η of 0.2 to 0.6 eV, µΩ·cm": 22.9, "the same for the perfect crystal, which should give zero, µΩ·cm": 0.3, "states at the Fermi level, per eV and atom": 0.46, "the perfect crystal's states there": 0.39}, "LDA": {"the residual resistivity, in µΩ·cm": 21.8, "the same from each cell alone, µΩ·cm": [21.8, 21.4, 22.3], "the same from η of 0.2 to 0.6 eV, µΩ·cm": 23.0, "the same for the perfect crystal, which should give zero, µΩ·cm": 0.3, "states at the Fermi level, per eV and atom": 0.45, "the perfect crystal's states there": 0.39}}, "the methods' range, as % of their mean": 2, "the resistivity over the number of defects for each 100 of all the sites, µΩ·cm": {"r²SCAN": 1.9, "PBEsol": 1.8, "LDA": 1.8}, "each element's rough share of the states at the Fermi level within the atoms' spheres, in r²SCAN, %": {"Ni": 71, "Al": 7, "Rh": 22}, "the relaxed cells, in PBEsol": {"density, g/cm³": 6.58, "the perfect crystal's density, g/cm³": 6.1, "swelling over the perfect crystal with as many sites, % by volume (unsure by 0.5 points or more)": 3.9, "the largest principal strain of any cell against the perfect crystal, at equal volumes, % (unsure by up to 2 points)": 0.4, "rms move of the atoms from their sites, Å": 0.05, "shortest and typical distance from an atom of the first element to the nearest of the second, Å": {"Rh–Rh": [2.87, 2.91], "Rh–Ni": [2.83, 2.86], "Rh–Al": [2.49, 2.52], "Ni–Ni": [2.81, 2.87], "Ni–Al": [2.44, 2.47], "Al–Al": [2.75, 2.83]}}, "the first cell": {"vectors, Å": [[0.004, -11.541, 5.798], [2.9, -5.773, -11.599], [14.5, 2.882, 2.903]], "atoms, Å": [["Al", 4.4, -10.14, -7.3], ["Al", 4.38, -15.88, -4.36], ["Al", 4.42, -12.97, -4.33], ["Al", 4.36, -12.92, -1.44], ["Al", 4.37, -10.1, -4.28], ["Al", 4.36, -10.1, -1.44], ["Al", 4.32, -10.08, 1.42], ["Al", 4.29, -10.09, 4.35], ["Al", 4.37, -7.21, -7.3], ["Al", 4.36, -7.27, -4.28], ["Al", 4.38, -7.25, -1.41], ["Al", 4.32, -7.26, 1.4], ["Al", 4.29, -7.22, 4.33], ["Al", 4.37, -4.34, -7.28], ["Al", 4.38, -4.32, -4.3], ["Al", 4.37, -4.35, -1.42], ["Al", 4.31, -4.34, 1.42], ["Al", 7.26, -10.11, -7.28], ["Al", 4.32, -12.94, 1.43], ["Al", 4.32, -1.39, -1.42], ["Al", 4.34, -1.42, 1.45], ["Al", 7.24, -15.88, -4.33], ["Al", 7.22, -12.98, -4.35], ["Al", 7.25, -12.96, -1.45], ["Al", 7.27, -10.1, -4.35], ["Al", 7.25, -10.08, -1.41], ["Al", 7.28, -10.08, 1.42], ["Al", 7.31, -10.09, 4.34], ["Al", 7.31, -7.23, -7.31], ["Al", 7.31, -7.23, -4.29], ["Al", 7.26, -7.23, -1.43], ["Al", 7.27, -7.26, 1.41], ["Al", 7.27, -7.26, 4.31], ["Al", 10.17, -13.02, -4.32], ["Al", 7.29, -4.35, -7.3], ["Al", 7.29, -4.35, -4.26], ["Al", 7.29, -4.36, -1.47], ["Al", 7.3, -4.34, 1.43], ["Al", 7.24, -4.29, 4.32], ["Al", 7.3, -12.96, 1.48], ["Al", 7.32, -1.42, -1.46], ["Al", 7.28, -1.42, 1.45], ["Al", 10.13, -7.23, -7.27], ["Al", 7.27, 1.42, 1.46], ["Al", 10.21, -12.98, -1.44], ["Al", 10.14, -10.04, -4.36], ["Al", 10.18, -10.07, -1.41], ["Al", 10.16, -10.09, 1.45], ["Al", 10.14, -10.06, 4.33], ["Al", 10.13, -7.23, -4.35], ["Al", 10.15, -7.22, -1.42], ["Al", 10.15, -7.22, 1.45], ["Al", 10.15, -7.26, 4.3], ["Al", 13.03, -13.05, -4.32], ["Al", 10.16, -4.37, -7.27], ["Al", 10.17, -4.38, -4.31], ["Al", 10.14, -4.37, -1.46], ["Al", 10.1, -4.38, 1.45], ["Al", 10.1, -4.34, 4.3], ["Al", 10.19, -1.42, -4.31], ["Al", 10.12, -1.42, -1.49], ["Al", 10.09, -1.41, 1.46], ["Al", 12.99, -7.18, -7.26], ["Al", 10.13, 1.47, 1.48], ["Al", 12.99, -12.98, -1.44], ["Al", 13.0, -10.05, -4.32], ["Al", 13.02, -10.06, -1.42], ["Al", 13.05, -10.09, 1.45], ["Al", 13.08, -10.05, 4.33], ["Al", 12.98, -7.23, -4.36], ["Al", 13.01, -7.25, -1.41], ["Al", 13.04, -7.22, 1.46], ["Al", 13.08, -7.25, 4.33], ["Al", 13.1, -7.25, 7.27], ["Al", 13.01, -4.37, -7.26], ["Al", 12.96, -4.38, -4.36], ["Al", 13.01, -4.38, -1.42], ["Al", 13.08, -4.39, 1.45], ["Al", 13.12, -4.37, 4.33], ["Al", 16.0, -10.12, -4.36], ["Al", 12.99, -1.4, -4.34], ["Al", 13.06, -1.4, -1.45], ["Al", 13.11, -1.41, 1.47], ["Al", 13.08, -1.43, 4.3], ["Al", 13.07, 1.49, 1.49], ["Al", 15.94, -4.33, -7.3], ["Al", 15.96, -13.0, -1.47], ["Al", 15.92, -10.06, -1.41], ["Al", 15.92, -10.07, 1.47], ["Al", 1.42, -12.95, 1.41], ["Al", 15.96, -7.23, -4.36], ["Al", 15.96, -7.23, -1.38], ["Al", 1.45, -10.12, -1.46], ["Al", 1.44, -10.11, 1.44], ["Al", 1.45, -10.08, 4.35], ["Al", 15.95, -4.36, -4.37], ["Al", 15.94, -4.4, -1.39], ["Al", 1.41, -7.26, -1.43], ["Al", 1.44, -7.23, 1.43], ["Al", 4.38, -13.02, -7.28], ["Al", 15.92, -1.41, -4.34], ["Al", 1.39, -4.28, -4.34], ["Al", 1.4, -4.32, -1.4], ["Al", 1.48, -4.36, 1.4], ["Al", 1.43, -1.39, -1.42], ["Al", 4.39, -7.18, -10.17], ["Ni", 0.03, -5.77, 2.89], ["Ni", 2.92, -17.29, -5.78], ["Ni", 2.92, -14.41, -5.77], ["Ni", 2.91, -11.55, -2.89], ["Ni", 2.88, -11.52, -0.02], ["Ni", 2.89, -11.54, 2.89], ["Ni", 2.92, -8.69, -5.81], ["Ni", 2.9, -8.66, -2.85], ["Ni", 2.88, -8.67, 0.0], ["Ni", 2.87, -8.68, 2.86], ["Ni", 2.88, -5.77, -8.7], ["Ni", 2.88, -5.81, -0.03], ["Ni", 2.91, -5.8, 2.84], ["Ni", 2.92, -2.87, -5.8], ["Ni", 2.91, -2.87, -0.01], ["Ni", 2.89, 0.02, 0.01], ["Ni", 5.81, -14.42, -5.8], ["Ni", 5.8, -14.42, -2.88], ["Ni", 5.81, -11.52, -5.8], ["Ni", 5.84, -11.52, -2.87], ["Ni", 5.81, -11.55, 0.02], ["Ni", 5.8, -8.66, -8.73], ["Ni", 5.84, -8.68, -2.88], ["Ni", 5.8, -8.68, 0.0], ["Ni", 5.79, -8.66, 2.89], ["Ni", 5.83, -5.77, -8.7], ["Ni", 5.81, -5.8, -2.87], ["Ni", 5.83, -5.77, 0.0], ["Ni", 5.8, -2.85, -2.88], ["Ni", 5.81, -2.91, 2.84], ["Ni", 5.81, 0.01, -0.01], ["Ni", 8.71, -14.41, -2.9], ["Ni", 8.71, -11.56, -5.81], ["Ni", 8.74, -11.55, 0.0], ["Ni", 8.71, -11.51, 2.89], ["Ni", 8.69, -8.65, -5.82], ["Ni", 8.71, -8.67, -2.86], ["Ni", 8.72, -8.66, 0.0], ["Ni", 8.72, -8.67, 2.86], ["Ni", 8.69, -8.65, 5.8], ["Ni", 8.72, -5.78, -8.74], ["Ni", 8.69, -5.77, -5.78], ["Ni", 8.73, -5.82, -2.87], ["Ni", 8.7, -5.8, -0.01], ["Ni", 8.67, -5.8, 2.89], ["Ni", 8.74, -2.89, -2.9], ["Ni", 8.71, -2.89, -0.02], ["Ni", 8.7, -2.87, 2.88], ["Ni", 8.73, 0.04, 0.0], ["Ni", 11.6, -14.45, -2.88], ["Ni", 11.59, -11.52, -2.91], ["Ni", 11.6, -11.52, 0.02], ["Ni", 11.59, -11.5, 2.92], ["Ni", 11.58, -8.66, -5.82], ["Ni", 11.57, -8.64, -2.87], ["Ni", 11.59, -8.65, 0.03], ["Ni", 11.61, -8.65, 2.87], ["Ni", 11.6, -8.65, 5.81], ["Ni", 11.57, -5.77, -8.7], ["Ni", 11.54, -5.81, -5.81], ["Ni", 11.59, -5.82, -2.89], ["Ni", 11.58, -5.78, 0.02], ["Ni", 11.6, -5.79, 2.91], ["Ni", 11.57, -2.9, -5.78], ["Ni", 11.62, -2.89, -2.86], ["Ni", 11.58, 0.0, 2.88], ["Ni", 14.49, -14.42, -2.86], ["Ni", 14.48, -11.54, -0.02], ["Ni", 14.49, -11.54, 2.88], ["Ni", 14.5, -8.64, -2.92], ["Ni", 14.47, -8.66, 0.03], ["Ni", 14.49, -8.65, 2.89], ["Ni", 14.53, -8.65, 5.79], ["Ni", 14.5, -5.8, -5.81], ["Ni", 14.48, -5.82, 0.01], ["Ni", 14.52, -5.81, 2.89], ["Ni", 14.5, -5.8, 5.79], ["Ni", 14.49, -2.9, -0.01], ["Ni", 14.49, -2.91, 2.89], ["Ni", 14.5, 0.06, 0.03], ["Ni", 14.53, 0.03, 2.92], ["Rh", 2.91, -14.42, -2.89], ["Rh", 2.93, -11.54, -5.79], ["Rh", 2.92, -8.65, -8.73], ["Rh", 2.9, -5.79, -5.79], ["Rh", 2.88, -5.78, -2.87], ["Rh", 2.87, -2.86, -2.89], ["Rh", 5.81, -11.5, 2.9], ["Rh", 5.81, -8.66, -5.8], ["Rh", 5.8, -8.67, 5.8], ["Rh", 5.83, -5.78, -5.78], ["Rh", 5.8, -5.8, 2.87], ["Rh", 5.82, -2.88, -5.77], ["Rh", 5.83, -2.87, -0.02], ["Rh", 8.73, -11.53, -2.9], ["Rh", 8.73, -2.89, -5.79], ["Rh", 11.58, -11.55, -5.81], ["Rh", 11.6, -5.81, 5.8], ["Rh", 11.59, -2.88, 0.01], ["Rh", 11.6, -2.89, 2.89], ["Rh", 11.61, 0.05, 0.01], ["Rh", 14.48, -11.52, -2.89], ["Rh", 14.5, -8.66, -5.83], ["Rh", 14.49, -5.82, -2.89], ["Rh", 14.45, -2.9, -5.8], ["Rh", 14.48, -2.9, -2.89]]}, "run_times": ["relaxations with the learned potential PET-MAD, and not DFT, 4 runs (212 atoms): 30 to 32 s each on 4 vCPUs (AMD EPYC).", "PBEsol test for moments, in VASP, 4 runs (212 atoms): 1,710 to 2,185 s each on 32 vCPUs (AMD EPYC).", "PBEsol relaxation, in VASP, 4 runs (212 atoms): 535 to 2,961 s each on 32 vCPUs (AMD EPYC).", "r²SCAN single point with optical matrix elements, in VASP, 6 runs (212 atoms): 2,303 to 4,258 s each on 32 vCPUs (AMD EPYC, Intel Xeon).", "PBEsol single point with optical matrix elements, in VASP, 6 runs (212 atoms): 1,692 to 2,689 s each on 32 vCPUs (AMD EPYC, Intel Xeon).", "LDA single point with optical matrix elements, in VASP, 6 runs (212 atoms): 1,559 to 3,003 s each on 32 vCPUs (AMD EPYC, Intel Xeon)."]}